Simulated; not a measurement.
{"formula": "MgCN2", "space_group": "R-3m", "property": "dielectric response", "method": {"name": "r²SCAN perturbation theory, at 0 K", "program": "dft", "known_error": "In our tests against measurements, in r²SCAN, electronic permittivities of main-group and closed-shell compounds were typically 4% too high (65 crystals), and static ones under 20 were 4% off (85, mostly measured at room temperature)."}, "notes": ["The indices and the reflectance, at normal incidence, hold well below the gap and above the vibrations, and the polarisability is by Clausius and Mossotti's relation. A single permittivity is a mean over directions, and the single index and the reflectance follow from the mean electronic permittivity. The principal indices are listed lowest first, and the birefringence is their spread.", "Tensors have x along a and y in the plane of a and b, and a Born tensor is that of the atom at its site's listed position, with a row for each direction of the field.", "The listed frequencies are harmonic, at Γ and transverse, with each degenerate set given once. Stability away from Γ wasn't calculated.", "The remaining notes are on the crystal's structure and ground state.", "The gap in r²SCAN is typically 20 to 30% too narrow, by our tests."], "caution": "The crystal's structure or ground state is in some doubt; see the notes after the results.", "structure": {"cell": {"a": 3.264, "c": 14.125}, "sites": [["Mg", "3a", 0, 0, 0], ["C", "3b", 0, 0, 0.5], ["N", "6c", 0, 0, 0.4134]], "relaxed_in": "r²SCAN", "starting_structure": "a calculated one from the Materials Project"}, "values": {"static_permittivity": 8.08, "electronic_permittivity": 3.21, "ionic_permittivity": 4.87, "refractive_index": 1.79, "principal_refractive_indices": [1.607, 1.607, 2.112], "birefringence": 0.505, "reflectance_below_the_gap": 0.08, "electronic_polarisability_Å3_per_formula_unit": 4.4, "static_permittivity_tensor": [[6.08, 0, 0], [0, 6.08, 0], [0, 0, 12.1]], "electronic_permittivity_tensor": [[2.58, 0, 0], [0, 2.58, 0], [0, 0, 4.46]], "born_charges_e": [{"site": "Mg", "mean": 2.39, "tensor": [[2.09, 0, 0], [0, 2.09, 0], [0, 0, 2.99]]}, {"site": "C", "mean": 1.32, "tensor": [[0.1, 0, 0], [0, 0.1, 0], [0, 0, 3.76]]}, {"site": "N", "mean": -1.85, "tensor": [[-1.09, 0, 0], [0, -1.09, 0], [0, 0, -3.38]]}], "infrared_active_frequencies_cm-1": [302, 349, 679, 2140], "permittivity_that_each_adds": [2.19, 2.34, 0.14, 0.2], "other_optical_frequencies_cm-1": [260, 1355], "highest_polar_longitudinal_frequency_cm-1": 2284}, "ground_state": {"method": "r²SCAN", "program": "dft", "energy_above_hull_meV_per_atom": 0, "magnetic_order": "none"}, "notes_on_the_results": {"notes": ["Of the 4.87 that the ions add to the mean permittivity, 2.34 comes from the vibration at 349 cm⁻¹ (kinetic energy 62% Mg and 30% N) and 2.19 from that at 302 cm⁻¹ (62% Mg, 22% N and 16% C). The polar vibrations' mean frequency, weighted by what each adds and taken over inverse squares, is 334 cm⁻¹.", "The lowest optical vibration's kinetic energy is 100% N, and the highest one's 73% C and 26% N.", "The structure's symmetry forbids piezoelectricity.", "The remaining notes are on the crystal's structure and ground state.", "Learned potentials relaxed some other structures of this formula and put them higher, and DFT didn't calculate them, so one may still be lower."]}, "run_times": {"this_property": ["r²SCAN DFPT Γ-point phonons, permittivity and Born charges with their ground state (4 atoms, 196 k-points, 256-point k-mesh for the field's response in a reduced basis): 86 s on 4 vCPUs (Intel Xeon)."]}}